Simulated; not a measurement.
{"formula": "Y6MoO12", "space_group": "R-3", "property": "elastic stiffness", "method": {"name": "r²SCAN, from the stresses under strains of about 1% with the atoms relaxed, at 0 K", "program": "dft", "known_error": "In our tests of r²SCAN on semiconductors and insulators without moments, the bulk modulus was typically 6% from the measured one (167 crystals), and the shear modulus 4%, mostly too high (57)."}, "notes": ["The constants are the independent ones, in Voigt's notation, with x along a and y in the plane of a and b.", "The first three moduli are a polycrystal's, as Hill's means of Reuss's and Voigt's bounds, and they give the sound speeds and the Debye temperature. The hydrostatic bulk modulus is a single crystal's, in the limit of zero pressure. The minimum conductivity is Cahill's estimate of what vibrations alone would carry in the same solid fully disordered, at high temperature, and isn't the crystal's.", "An elastically stable crystal can still have unstable vibrations.", "The remaining notes are on the crystal's structure and ground state.", "The gap in r²SCAN is typically 20 to 30% too narrow, by our tests."], "values": {"bulk_modulus_GPa": 155, "shear_modulus_GPa": 71.3, "young_modulus_GPa": 185, "poisson_ratio": 0.3, "elastically_stable": true, "elastic_constants_GPa": {"C11": 245, "C12": 123, "C13": 97.1, "C33": 270, "C44": 77.8, "C14": -7.4, "C15": 7.6}, "density_g_per_cm3": 5.33, "hydrostatic_bulk_modulus_GPa": 155, "bulk_modulus_bounds_GPa": [155, 155], "shear_modulus_bounds_GPa": [69.9, 72.7], "universal_anisotropy_index": 0.21, "bulk_over_shear_modulus": 2.17, "young_moduli_along_x_y_z_GPa": [170, 170, 218], "linear_compressibilities_along_x_y_z_per_TPa": [2.15, 2.15, 2.16], "longitudinal_sound_speed_km_per_s": 6.85, "transverse_sound_speed_km_per_s": 3.66, "mean_sound_speed_km_per_s": 4.09, "debye_temperature_K": 511, "minimum_lattice_thermal_conductivity_W_per_m_K": 1.4}, "structure": {"cell": {"a": 9.75, "c": 9.326}, "sites": [["Y", "18f", 0.0424, 0.2551, 0.6439], ["Mo", "3a", 0, 0, 0], ["O", "18f", 0.032, 0.2235, 0.4003], ["O", "18f", 0.0382, 0.1828, 0.888]], "relaxed_in": "r²SCAN", "starting_structure": "a calculated one from the Materials Cloud three-dimensional crystals database, as copied in the data set Massive Atomic Diversity"}, "ground_state": {"method": "r²SCAN", "program": "dft", "energy_above_hull_meV_per_atom": 0, "magnetic_order": "none"}, "run_times": {"this_property": ["r²SCAN relaxation in a fixed cell for the elastic constants, 5 runs (19 atoms, 100 k-points): from 9 s (3 steps) to 2.3 min (6 steps) on 16 vCPUs, summing to 4.6 min."]}}